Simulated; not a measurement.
{"formula": "Sc2CoAs2", "space_group": "P6_3/mmc", "property": "altermagnetism and spin splitting", "method": {"name": "r²SCAN", "program": "dft", "known_error": "Its classing of a given order agreed with a second analysis for all 137 antiferromagnets in our tests, so it is as sure as the calculated order and structure."}, "notes": ["The remaining notes are on the crystal's structure and ground state.", "r²SCAN puts the magnetic metals Cr, Fe and Co too low in energy beside many of their compounds, so one that has been made can seem unstable, most of all where that element is among its competing phases.", "A non-collinear magnetic order, of which none was calculated, may be lower.", "r²SCAN can give a metal moments that are too large, or that the real one lacks, and can choose the wrong order."], "structure": {"cell": {"a": 4.061, "c": 12.265}, "sites": [["Sc", "4f", "1/3", "2/3", 0.6177], ["Co", "2b", 0, 0, 0.25], ["As", "2a", 0, 0, 0], ["As", "2c", "1/3", "2/3", 0.25]], "relaxed_in": "r²SCAN", "starting_structure": "a calculated one from the Alexandria database"}, "values": {"is_altermagnet": false, "largest_spin_moment_within_a_sphere_μB": 1.16}, "ground_state": {"method": "r²SCAN", "program": "dft", "energy_above_hull_meV_per_atom": 145, "magnetic_order": "antiferromagnetic"}, "notes_on_the_results": {"notes": ["In the calculated order, spins are opposed in 2/3 of the Co–Co pairs at 4.06 Å. The real crystal's pattern can be another.", "It isn't an altermagnet, since a translation takes one spin's atoms to the other's, which makes the two spins' bands the same at every k-point. None of the orders that were searched is one."]}}